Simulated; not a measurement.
{"what": "The passage of one Y atom through monolayer 1H-MoS₂ with O in place of one S of the upper face.", "series": ["Metals through monolayer 1H-MoS₂ with O in place of one S of the upper face (the metal changes)", "Y through openings in monolayer 1H-MoS₂ (the opening changes)", "Y through sheets with O in place of one chalcogen of the upper face (the sheet changes)"], "method": "Plane-wave PAW DFT in our DFT code, with a smooth cutoff about 540 eV, Gaussian smearing of 0.01 eV, a dipole correction and a search for lower electronic states at each minimum and top. Structures, and every value that names no other method, are from r²SCAN+rVV10 on Γ alone, at its own lattice constant. The values of HSE06+rVV10, rev-vdW-DF2, RPBE are single points at those structures, and not their own minima or saddles. HSE06's rVV10 has our DFT code's own fitted damping. RPBE has no dispersion. Each value under energies includes the change that r²SCAN+rVV10 gave on a Γ-centred 3×3 k-mesh. The periodic cell is neutral, with one guest, and the sheet free-standing, with no substrate, metal film or field. Energies are static, with no zero-point or thermal terms, and with collinear spin and no spin–orbit coupling.", "search": "The learned potential PET-MAD-S 1.6 proposed the structures: it dropped the atom on up to ten spots of each face (or of one, where they're alike) and put it at 16 random places in the sheet, all within 2.4 Å of the defect's middle, and relaxed 11 ways through, of which 3 had their minima relaxed in DFT. The minima and tops given here were then relaxed in r²SCAN+rVV10, with every atom free and the cell fixed, the tops by a climbing elastic band. The atom was also dropped into the widest channel in r²SCAN+rVV10 itself. The path is the lowest over all those hops, which may be joined through copies by symmetry. Hops that looked far lower than the highest weren't climbed. No path was tried on which the atom stays behind in place of one of the sheet's, so a lower route may exist. The landings and the path were chosen on the coarser k-mesh. In choosing the deepest minimum, one more within 0.15 eV of the lowest was also compared on the finer one.", "lab_check": "The barriers are unchecked, as we found no measured one for a metal's passage through a known opening. Against related measurements, mostly on supported sheets or bulk crystals, r²SCAN+rVV10 missed two of our marks. Taking a top under the free atom's energy plus 0.3 eV as passable, it gave 4 of 5 reported outcomes (3 of them inferred with DFT's help), but not the only one that was blocked, Au at bilayer silica. For K on graphene it gave a binding 46% (0.46 eV) stronger, and a height just over 7% lower, than those on graphite, against marks of 25% and 7%. It met our marks on 6 bond lengths in graphene's holes (1.2% off on average; 4 are EXAFS fits of N-doped carbon powders) and on adatoms' sites and magnetism (5 of 6 right, but not Co's site).", "known_errors": "The search can miss a lower path or minimum. A second one, with other random starts and twice the effort, moved 5 of 58 random cases' barriers by over 0.1 eV: one down by 0.4 eV (53%), and four up by 8 to 14%. Another learned potential led DFT to a barrier over 0.1 eV lower in 2 of 27 (by 4 to 5%), and to such a deeper minimum in 1 of 28 (by 7% of its binding). Cells about twice as large moved 10 barriers by 0.05 eV on average (1.5% of their mean, but 45% of the smallest), and their binding energies by up to 7%, though the cases that depend most on the k-mesh weren't among them. In 4 cases VASP, on the same structures, differed by up to 0.02 eV in the barrier (at most 8%) and up to 0.13 eV in the binding energy (29% of that one).", "definitions": "A minimum counts if the guest has pulled none of the sheet's atoms from its place and lies within 3.2 Å of the defect's axis, or else only where no other was found. A landing is the lowest such one that an atom dropped from that side relaxed into, which can lie within the sheet, or at which the proposed paths stopped at over 2.1 Å from the middle on that side, if the way from there has the same top. A barrier is the path's top over that landing, so it leaves out the energy to get away again afterwards. The binding energy is the free atom's and the empty sheet's, less that of the deepest minimum that counts, which needn't lie on the path. A height is over the sheet's middle plane, as that lies about the atom. The solid metal is hcp Y.", "empty_sheet": {"cell": "Mo27S53O1", "unstrained_lattice_constant_A": 3.172, "faces_are_alike": false, "widest_straight_channel_radius_to_the_nuclei_A": 1.78, "cell_moment_muB": {"r²SCAN+rVV10": 0.0, "HSE06+rVV10": 0.0, "rev-vdW-DF2": 0.0, "RPBE": 0.0}, "highest_filled_and_lowest_empty_level_from_the_upper_vacuum_eV": {"r²SCAN+rVV10": [-6.13, -4.46], "HSE06+rVV10": [-6.46, -4.34]}, "about": "This is the lowest form that was found from starts near the plain cut. One whose atoms have hopped to other sites could be lower.", "largest_move_as_the_opening_relaxed_A": 0.18}, "free_atom_moment_muB": {"r²SCAN+rVV10": 1.0, "HSE06+rVV10": 1.0, "rev-vdW-DF2": 1.0, "RPBE": 1.0}, "energies": {"barrier_from_above_eV": {"r²SCAN+rVV10": 4.93, "HSE06+rVV10": 4.4, "rev-vdW-DF2": 4.92, "RPBE": 5.12}, "barrier_from_below_eV": {"r²SCAN+rVV10": 3.62, "HSE06+rVV10": 2.82, "rev-vdW-DF2": 3.69, "RPBE": 4.02}, "binding_energy_eV": {"r²SCAN+rVV10": 4.01, "HSE06+rVV10": 4.26, "rev-vdW-DF2": 3.8, "RPBE": 2.97}, "top_over_the_free_atom_eV": {"r²SCAN+rVV10": 0.92, "HSE06+rVV10": 0.14, "rev-vdW-DF2": 1.11, "RPBE": 2.15}, "deepest_minimum_over_the_solid_metal_eV": {"r²SCAN+rVV10": 0.33}, "top_over_the_solid_metal_eV": {"r²SCAN+rVV10": 5.25}, "deepest_minimum_over_an_adatom_on_the_perfect_sheet_eV": {"r²SCAN+rVV10": -1.37, "HSE06+rVV10": -1.67, "rev-vdW-DF2": -1.27, "RPBE": -1.18}, "top_over_an_adatom_on_the_perfect_sheet_eV": {"r²SCAN+rVV10": 3.56, "HSE06+rVV10": 2.73, "rev-vdW-DF2": 3.65, "RPBE": 3.95}}, "agreement": {"barrier_from_above": "The 4 functionals span 0.72 eV (15% of r²SCAN+rVV10's value), and agree on the sign.", "binding_energy": "The 4 functionals span 1.29 eV (32% of r²SCAN+rVV10's value), and agree on the sign.", "top_over_the_free_atom": "The 4 functionals span 2.01 eV (218% of r²SCAN+rVV10's value), and agree on the sign."}, "rates": {"about": "log₁₀ of the passages a second of an atom at the upper landing, by Arrhenius's law with an assumed, and not calculated, attempt frequency of 10¹³ per second. It leaves out getting away on the far side, and the atom's leaving by easier ways.", "at_100_C": {"r²SCAN+rVV10": -53.6, "HSE06+rVV10": -46.4, "rev-vdW-DF2": -53.4, "RPBE": -56.2, "spread_in_decades": 9.7}, "at_400_C": {"r²SCAN+rVV10": -23.9, "HSE06+rVV10": -19.9, "rev-vdW-DF2": -23.8, "RPBE": -25.3, "spread_in_decades": 5.4}}, "landing_from_above": {"height_A": 2.57, "nearest_neighbours_A": {"O": [1.97], "S": [2.6, 2.75, 2.91], "Mo": [3.03, 3.27]}, "guest_hirshfeld_moment_muB": 0.13, "guest_bader_charge_e": 1.86, "sheet_bonds_opened": ["Mo–O from 2.06 to 3.06 Å"], "largest_move_of_a_sheet_atom_A": 0.78, "cell_moment_muB": {"r²SCAN+rVV10": 1.0, "HSE06+rVV10": 1.0, "rev-vdW-DF2": 1.0, "RPBE": 1.0}, "highest_filled_and_lowest_empty_level_from_the_upper_vacuum_eV": {"r²SCAN+rVV10": [-3.99, -3.72], "HSE06+rVV10": [-4.29, -3.58]}}, "landing_from_below": {"height_A": -2.98, "nearest_neighbours_A": {"S": [2.44, 2.44, 2.45], "Mo": [3.44, 3.49, 3.49]}, "guest_hirshfeld_moment_muB": 0.16, "guest_bader_charge_e": 1.72, "largest_move_of_a_sheet_atom_A": 0.35, "cell_moment_muB": {"r²SCAN+rVV10": 1.0, "HSE06+rVV10": 1.0, "rev-vdW-DF2": 1.0, "RPBE": 1.0}, "highest_filled_and_lowest_empty_level_from_the_upper_vacuum_eV": {"r²SCAN+rVV10": [-4.86, -4.5], "HSE06+rVV10": [-5.11, -4.36]}}, "top_of_the_path": {"height_A": -0.4, "nearest_neighbours_A": {"O": [2.09], "S": [2.45, 2.76, 2.76, 3.15, 3.15], "Mo": [2.5, 2.85, 2.85, 3.34, 3.34]}, "guest_hirshfeld_moment_muB": 0.15, "guest_bader_charge_e": 1.69, "sheet_bonds_opened": ["Mo–O from 2.06 to 4.11 Å", "Mo–S from 2.41 to 4.81 Å"], "sheet_bonds_made": ["Mo–S from 4.07 to 2.45 Å", "Mo–S from 4.02 to 2.42 Å"], "largest_move_of_a_sheet_atom_A": 1.83, "cell_moment_muB": {"r²SCAN+rVV10": 1.0, "HSE06+rVV10": 1.0, "rev-vdW-DF2": 1.0, "RPBE": 1.0}, "highest_filled_and_lowest_empty_level_from_the_upper_vacuum_eV": {"r²SCAN+rVV10": [-5.64, -4.83], "HSE06+rVV10": [-6.09, -4.66]}, "energy_of_bending_the_sheet_alone_eV": 8.45}, "path": {"about": "From above to below, in r²SCAN+rVV10, without the finer mesh. Energies count from the landing from above, and the images' include the smearing's entropy.", "steps": [{"minimum_eV": 0.0, "height_A": 2.57, "nearest_neighbours_A": {"O": [1.97], "S": [2.6, 2.75, 2.91], "Mo": [3.03, 3.27]}}, {"hop": "climbed", "top_eV": 4.9, "images_height_A": [2.57, 2.55, 2.14, 0.96, -0.4, -1.52, -2.13, -2.8, -3.39], "images_eV": [0.0, 0.04, 0.94, 4.18, 4.9, 4.22, 2.96, 1.71, 1.5], "images_cell_moment_muB": [1.0, 1.0, 1.0, 1.0, 1.0, 1.0, 1.0, 1.0, 3.0]}, {"minimum_eV": 1.5, "height_A": -3.39, "nearest_neighbours_A": {"S": [2.56, 2.6, 2.61], "Mo": [3.37]}}, {"hop": "not climbed, as it looked far lower than the highest"}, {"minimum_eV": 1.31, "height_A": -2.98, "nearest_neighbours_A": {"S": [2.44, 2.44, 2.45], "Mo": [3.44, 3.49, 3.49]}}], "crosses_this_far_from_the_axis_A": 1.1, "higher_paths_tops_eV": [5.56, 5.81]}, "structures": {"about": "Cartesian positions in Å, from r²SCAN+rVV10, of the guest and of 24 of the sheet's atoms about its way.", "cell": [[14.276, 8.242, 0.0], [-14.276, 8.242, 0.0], [0.0, 0.0, 17.0]], "empty": ["Mo 3.16 -1.82 -0.02", "Mo 1.52 0.88 -0.08", "S 3.10 0.01 1.53", "S 3.17 0.01 -1.58", "S -4.75 2.74 1.57", "S -4.76 2.75 -1.55", "Mo -1.52 0.88 -0.08", "O 0.00 0.00 1.00", "S 0.00 0.00 -1.73", "Mo -3.17 3.65 0.00", "S -1.55 2.68 1.53", "S -1.60 2.74 -1.58", "Mo 0.00 3.64 -0.02", "S 1.55 2.68 1.53", "S 1.60 2.74 -1.58", "Mo -3.16 -1.82 -0.02", "S -1.54 -2.68 1.53", "S -1.57 -2.75 -1.58", "Mo 0.00 -1.75 -0.08", "S 1.54 -2.68 1.53", "S 1.57 -2.75 -1.58", "Mo -4.74 0.92 0.00", "S -3.10 0.01 1.53", "S -3.17 0.01 -1.58"], "landing_from_above": ["Y -0.50 0.84 2.62", "Mo 3.19 -1.86 -0.01", "Mo 1.56 0.80 0.08", "S 3.23 -0.05 1.58", "S 3.15 0.01 -1.52", "S -4.79 2.78 1.50", "S -4.80 2.75 -1.62", "Mo -1.68 1.06 -0.16", "O 0.45 -0.43 1.46", "S -0.03 0.01 -1.50", "Mo -3.24 3.73 -0.09", "S -1.70 2.85 1.47", "S -1.61 2.87 -1.66", "Mo -0.05 3.67 -0.01", "S 1.41 2.61 1.75", "S 1.59 2.68 -1.46", "Mo -3.14 -1.81 0.03", "S -1.55 -2.72 1.59", "S -1.55 -2.73 -1.52", "Mo 0.07 -1.85 0.04", "S 1.65 -2.83 1.55", "S 1.58 -2.76 -1.56", "Mo -4.77 0.93 -0.03", "S -3.09 0.07 1.53", "S -3.21 -0.03 -1.61"], "landing_from_below": ["Y 0.00 1.96 -3.14", "Mo 3.15 -1.84 -0.03", "Mo 1.53 0.93 -0.17", "S 3.04 0.03 1.48", "S 3.21 0.00 -1.60", "S -4.75 2.74 1.58", "S -4.83 2.76 -1.53", "Mo -1.53 0.93 -0.17", "O 0.00 0.04 0.85", "S 0.00 -0.21 -2.01", "Mo -3.22 3.68 0.00", "S -1.57 2.68 1.45", "S -1.82 2.81 -1.76", "Mo 0.00 3.54 -0.09", "S 1.57 2.68 1.45", "S 1.83 2.81 -1.77", "Mo -3.15 -1.84 -0.03", "S -1.53 -2.68 1.52", "S -1.59 -2.80 -1.58", "Mo 0.00 -1.79 -0.10", "S 1.53 -2.68 1.52", "S 1.59 -2.80 -1.58", "Mo -4.75 0.93 0.01", "S -3.04 0.03 1.48", "S -3.21 0.00 -1.60"], "top_of_the_path": ["Y -0.99 0.57 -0.55", "Mo 3.30 -1.90 -0.06", "Mo 1.83 0.77 -0.21", "S 3.23 -0.07 1.50", "S 3.46 -0.09 -1.66", "S -4.73 2.73 1.59", "S -4.77 2.75 -1.47", "Mo -3.10 1.79 0.01", "O 0.38 -0.22 0.81", "S 0.62 -0.36 -2.14", "Mo -3.17 4.19 0.05", "S -1.59 2.88 1.51", "S -1.70 3.02 -1.61", "Mo 0.05 3.71 -0.06", "S 1.56 2.58 1.43", "S 1.63 2.72 -1.64", "Mo -3.19 -1.90 -0.06", "S -1.45 -2.64 1.43", "S -1.54 -2.77 -1.64", "Mo 0.24 -1.97 -0.21", "S 1.68 -2.77 1.50", "S 1.81 -2.95 -1.66", "Mo -5.21 0.66 0.05", "S -3.29 -0.06 1.51", "S -3.46 -0.04 -1.61"]}, "run_times": ["relaxation with r²SCAN+rVV10 in our DFT code (3 atoms): 6 s on 8 vCPUs (AMD EPYC).", "starting structures, relaxed by the learned potential PET-MAD-S 1.6 (81 atoms): 47 s on 4 vCPUs (AMD EPYC).", "r²SCAN+rVV10 relaxations in our DFT code, with searches for lower electronic states, 16 runs (81 to 82 atoms): 110 to 2,683 s each on 16 vCPUs (AMD EPYC, AMD EPYC 9755, Intel Xeon, Intel Xeon 6975P-C).", "a search for resting places and paths, by the learned potential PET-MAD-S 1.6 (82 atoms): 2,471 s on 8 vCPUs (AMD EPYC).", "r²SCAN+rVV10 climbing elastic band in our DFT code, with a search for lower electronic states at its top, 4 runs (82 atoms): 2,087 to 6,207 s each on 16 vCPUs (AMD EPYC, Intel Xeon).", "single points in our DFT code, with searches for lower electronic states, by r²SCAN+rVV10, rev-vdW-DF2, RPBE, 6 runs (1 to 82 atoms): 76 to 1,769 s each on 16 vCPUs (AMD EPYC, Intel Xeon, Intel Xeon 6975P-C).", "HSE06+rVV10 single point in our DFT code, started from r²SCAN+rVV10's, with searches for lower electronic states, 3 runs (82 atoms): 41 to 94 s each on one H100.", "single points in our DFT code, with searches for lower electronic states, by r²SCAN+rVV10 (81 atoms): 316 s on 16 vCPUs (AMD EPYC).", "HSE06+rVV10 single point in our DFT code, started from r²SCAN+rVV10's, with searches for lower electronic states, 2 runs (1 to 81 atoms): 15 to 45 s each on one H200.", "r²SCAN+rVV10 relaxation of the solid metal in our DFT code (2 atoms): 49 s on 8 vCPUs (AMD EPYC)."]}